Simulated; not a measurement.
{"formula": "Mg3Ga7", "space_group": "C2/m", "property": "orbital make-up of the electronic states", "method": {"name": "r²SCAN, with Löwdin's projections of the states", "program": "our DFT code", "known_error": "In our tests on 61 crystals, our DFT code and VASP agreed within 0.05 eV on a centre and 1 point on a share nine times in ten, but another choice of orbitals often changes a share by 10 to 60% of itself, and typically moves a centre by 0.1 eV, or by 0.3 for an early metal's d and 0.7 for a metal's p."}, "notes": ["Our DFT code projects the states on free atoms' orbitals, made orthogonal by Löwdin's method, and our own script averages over energy, so counts and shares are approximate.", "A shell's centre is the mean energy of the middle 80% of its filled states, over all its element's atoms, and its marks are the means around their 10% and 90% points. Its count includes its share of the bonds, so a formally empty shell has one too.", "Energies are from the Fermi level, and states are counted down to −17 eV. A shell may have gaps between its marks, so its centre is a mean and needn't be a level. Weight in a distant band can pull a mark far out, and the centre too.", "Densities of states are of both spins, and are converged to about 5%, except beside narrow peaks and in dips. Those at the Fermi level are averaged over about 0.1 eV, so beside a steep edge they take in its tail.", "The rest of the states lies in shells that aren't named, such as most elements' outer s, or in no orbital, as between the atoms. Most metals' empty p shells aren't projected on, so their neighbours' counts and shares take in part of that weight."], "values": {"filled_shells": {"Ga 4s": {"electrons_per_atom": 1.3, "centre_eV": -5.7, "lower_mark_eV": -9.8, "upper_mark_eV": -1.2}, "Ga 4p": {"electrons_per_atom": 2.3, "centre_eV": -3.79, "lower_mark_eV": -8.5, "upper_mark_eV": -0.7}}, "states_at_the_fermi_level_per_eV_per_atom": 0.33, "mean_states_per_eV_per_atom_in_ranges_from_the_fermi_level": {"−1.5 to 0 eV": 0.34, "−0.3 to 0 eV": 0.33, "0 to 0.3 eV": 0.33, "0 to 1.5 eV": 0.35}, "shares_at_the_fermi_level_percent": {"Ga 4p": 64, "Ga 4s": 23, "the rest": 12}, "states_at_the_fermi_level_per_eV_per_atom_of_its_element": {"Ga 4s": 0.11, "Ga 4p": 0.3}}, "structure": {"cell": {"a": 15.066, "b": 4.15, "c": 5.847, "beta": 100.43}, "sites": [["Mg", "2a", 0, 0, 0], ["Mg", "4i", 0.1931, 0, 0.6063], ["Ga", "2c", 0, 0, 0.5], ["Ga", "4i", 0.2028, 0, 0.1056], ["Ga", "4i", 0.3966, 0, 0.7037], ["Ga", "4i", 0.4044, 0, 0.2]], "relaxed_in": "r²SCAN", "starting_structure": "a calculated one from the Alexandria database"}, "ground_state": {"method": "r²SCAN", "program": "our DFT code", "energy_above_hull_meV_per_atom": 87, "magnetic_order": "none"}, "notes_on_the_results": {"notes": ["Within 1.5 eV of the Fermi level the density of states, per eV and atom and averaged over about 0.1 eV, is highest (0.38) at +1.00 eV. Within 1.5 eV of the Fermi level it is lowest (0.32) at −0.65 eV."]}, "run_times": {"this_property": ["Our DFT code, r²SCAN single point with density of states (10 atoms, 486 k-points, 3,468-point k-mesh for the density of states): 55 s on 16 vCPUs (AMD EPYC)."]}}